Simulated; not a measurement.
{"formula": "TiO2", "space_group": "I4_1/amd", "property": "relaxed structure and formation energy", "method": {"name": "r²SCAN", "program": "dft", "known_error": "On oxides and halides in our tests, it missed measured formation enthalpies by 0.07 eV per atom and volumes by 1% on average. Its competing phases and elements may have used one too. Put on one zero, their energies agreed within 0.13 meV per atom in nine of ten, but about one magnetic run in fifty ended in another state."}, "notes": ["A learned potential took the relaxation's first steps, and DFT finished it. No distortion of lower symmetry was looked for, except any that an order of spins or orbitals brings, so the crystal may be unstable against one.", "The hull is built from a list of measured and predicted phases of these elements, in the same method. Most of those were relaxed by a learned potential and then loosely by DFT, which in a few left the potential's cell as it was.", "In our tests the cohesive energies of 22 transition metals missed by 0.4 eV per atom on average, and a compound carries its elements' errors in proportion.", "The formation energy is relative to ω-Ti (lower in r²SCAN than its usual form) and O₂ molecules.", "The gap in r²SCAN is typically 20 to 30% too narrow, by our tests."], "structure": {"origin_choice": 2, "cell": {"a": 3.778, "c": 9.583}, "sites": [["Ti", "4a", 0, 0.75, 0.125], ["O", "8e", 0, 0.25, 0.0823]], "relaxed_in": "r²SCAN", "before_relaxation": {"source": "a measured one from the Crystallography Open Database", "space_group": "I4_1/amd", "origin_choice": 2, "cell": {"a": 3.785, "c": 9.52}, "sites": [["Ti", "4a", 0, 0.75, 0.125], ["O", "8e", 0, 0.25, 0.0852]]}}, "values": {"formation_energy_eV_per_atom": -3.326, "energy_above_hull_meV_per_atom": 0, "cohesive_energy_eV_per_atom": 6.78, "band_gap_eV": 2.53, "gap_is_direct": false, "least_direct_gap_eV": 2.86, "density_g_per_cm3": 3.88, "volume_Å3_per_atom": 11.4, "magnetic_order": "none", "dimensions_of_bonding": 3, "is_polar": false, "nearest_neighbours_Å": {"Ti–O": 1.93}, "neighbours": {"Ti": "6 O (4 at 1.93 and 2 at 1.99 Å) [TiO₆ octahedron, angles 78 to 102°]", "O": "3 Ti (2 at 1.93 and 1 at 1.99 Å)"}, "shortest_distances_of_other_pairs_Å": {"Ti–Ti": 3.05}, "lowest_mixture_of_other_formulas": [{"formula": "Ti9O17", "space_group": "P-1", "share_of_atoms": 0.963, "formation_energy_eV_per_atom": -3.296, "structure_is_from": "the Materials Project"}, {"formula": "O2", "space_group": "C2/m", "share_of_atoms": 0.037, "formation_energy_eV_per_atom": -0.028, "structure_is_from": "the Materials Project"}], "energy_above_that_mixture_meV_per_atom": -151}, "measured": ["Measured at 298 K: a = 3.785 Å and c = 9.520 Å (Rezaee et al., CrystEngComm, 2011; COD 7206075). The relaxed volume is 0.3% larger. In the measured cell, the relaxed fractional coordinates put every atom within 0.03 Å of its measured place.", "The measured enthalpy of formation is −3.243 eV per atom, at room temperature, taken here to be of the form with space group I4_1/amd (quoted by Friedrich et al., arXiv:1811.08952, 2018).", "The measured band gap is 3.47 eV, an indirect gap, at 20 K, by angle-resolved photoemission, on a single crystal doped by oxygen vacancies, taken here to be of the form with space group I4_1/amd (Baldini et al., Nature Communications, 2017).", "The measured least direct gap is 3.97 eV, at 20 K, by angle-resolved photoemission, on a single crystal doped by oxygen vacancies (Baldini et al., Nature Communications, 2017).", "The measured optical gap is 3.2 eV, the edge, not the first allowed direct transition, at room temperature, by optical absorption, taken here to be of the form with space group I4_1/amd (quoted by Chiodo et al., arXiv:1003.6010, 2010).", "The measured binding energy of the exciton is 0.18 eV, for the direct exciton, relative to the direct gap, at 20 K, by photoemission and ellipsometry, on an n-doped single crystal (Baldini et al., Nature Communications, 2017).", "The measured electron mass is 0.7 mₑ, in the basal plane, a polaron's transverse mass, including its enhancement by phonons, at 20 K, by angle-resolved photoemission, on single crystals and films (Moser et al., arXiv:1303.5640, 2013).", "The measured bulk modulus is 179 GPa, at room temperature, by x-ray diffraction under pressure, on a single crystal (Arlt et al., Physical Review B, 2000).", "The measured hardness is 6.11 GPa, the highest Vickers hardness found, under 0.98 N, by microindentation, on grains of the natural mineral (Young, thesis, 1961).", "The measured heat capacity is 18.44 J/(K·mol of atoms), at 298 K (assessed by Robie and Hemingway, U.S. Geological Survey Bulletin 2131, 1995).", "The measured standard entropy is 16.63 J/(K·mol of atoms), at 298 K (assessed by Robie and Hemingway, U.S. Geological Survey Bulletin 2131, 1995).", "The measured linear thermal expansion is 5.78 × 10⁻⁶/K, at 298 K, by synchrotron x-ray diffraction, on a powder (Hummer et al., 2007).", "The measured linear thermal expansion is 8.43 × 10⁻⁶/K, along c, at 298 K, by synchrotron x-ray diffraction, on a powder (Hummer et al., 2007).", "The measured linear thermal expansion is 4.47 × 10⁻⁶/K, in the basal plane, at 298 K, by synchrotron x-ray diffraction, on a powder (Hummer et al., 2007).", "The measured highest Raman-active phonon that isn't an LO mode is 639 cm⁻¹, by Raman spectroscopy, on a powder (Li et al., Nature Communications, 2023).", "The measured static permittivity is 22.7, along c (quoted by Arrigoni and Madsen, arXiv:1912.07260, 2019).", "The measured static permittivity is 45.1, in the basal plane (quoted by Arrigoni and Madsen, arXiv:1912.07260, 2019).", "The measured electronic permittivity is 5.41, along c (quoted by Arrigoni and Madsen, arXiv:1912.07260, 2019).", "The measured electronic permittivity is 5.82, in the basal plane (quoted by Arrigoni and Madsen, arXiv:1912.07260, 2019).", "The measured refractive index is 2.49, for visible light polarised along c (quoted by Fleischer et al., U.S. Geological Survey Bulletin 1627, 1984).", "The measured refractive index is 2.56, for visible light polarised in the basal plane (quoted by Fleischer et al., U.S. Geological Survey Bulletin 1627, 1984).", "The measured electron mobility is 31 cm²/(V s), in the basal plane, doped by oxygen vacancies, at 300 K, by the Hall effect, on a film (Liu et al., arXiv:2510.07097, 2025).", "The measured quadrupole coupling of its Ti atoms is 4.79 MHz, for ⁴⁹Ti, at room temperature, by nuclear magnetic resonance, on a powder (Bastow, Zeitschrift für Naturforschung A, 2000).", "A measured enthalpy of formation is usually for about 298 K, and from the elements in their standard states. It includes zero-point motion and the heat that the compound and its elements take up from 0 K, which a calculated formation energy leaves out.", "A measured gap includes the effects of vibrations and of spin–orbit coupling, which usually narrow it, and an optical one is lower again by the exciton's binding. Where the gap is indirect, a value that isn't said to be direct or indirect may be the lowest direct gap.", "Measured: band gap 3.2 eV (anatase, bulk value).", "Measured: band gap 3.2 eV (anatase).", "Measured: cohesive energy 6.5625 eV per atom (anatase, 0 K).", "Measured: density 3.9 g/cm³ (anatase, specific gravity).", "Measured: density 3830 kg/m³, or 3.83 g/cm³ (anatase).", "Measured: density 3.84 g/cm³ (anatase, specific gravity).", "Measured: formation enthalpy -939.7 kJ/mol, or -3.246 eV/atom (anatase, 298 K).", "Measured: formation enthalpy -939.7 kJ/mol (anatase, 298 K).", "Measured: smallest direct gap 3.98 eV (anatase, experiment quoted from earlier work).", "Measured: smallest direct gap 3.5 eV (anatase).", "Measured: volume 11.37 Å³/atom (298 K, diffraction).", "Measured: volume 11.36 Å³/atom (diffraction).", "Measured: volume 11.17 Å³/atom (diffraction)."], "notes_on_the_results": {"notes": ["Through its 6 O, Ti shares edges with 4 Ti, and corners with 4 Ti (Ti–O–Ti 156°).", "Another structure of this formula, one from the Materials Project in space group C2/m, lies 2 meV per atom above the crystal, which counts as a tie, and its volume is about 4% larger.", "Another structure of this formula, a measured one (COD 9001681) in space group P4_2/mnm, lies 14 meV per atom above the crystal.", "The relaxed crystal is itself among the listed phases, one from the Materials Project, and the Materials Project or the COD lists a sample in its space group.", "This formula's usual form at room temperature is the measured one in space group P4_2/mnm, though that isn't the lowest in this calculation.", "No moments survive from a start with parallel spins.", "The band gap is indirect, from a point near k = (0.44, 0.44, 0) to Γ. The least direct gap lies at a point near k = (0, 0, 0.56). Here k is in the reciprocal axes of the conventional cell."]}, "run_times": {"relaxation_and_ground_state": ["r²SCAN single point, 2 runs (6 atoms): 4 s (147 k-points, spin-polarised) and 6 s (576 k-points) on 4 vCPUs (Intel Xeon).", "r²SCAN relaxation (6 atoms, 147 k-points, 7 steps): 5 s on 4 vCPUs (Intel Xeon).", "r²SCAN single point with band energies, 2 runs (6 atoms, 147 k-points): 4 s (bands at 16 k-points) and 5 s (bands at 100 k-points) on 4 vCPUs (Intel Xeon).", "Together these used 96 vCPU-seconds."]}}